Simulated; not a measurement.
{"formula": "UTiBr6", "space_group": "C2/m", "property": "band gap", "method": {"name": "HSE06, without phonons or spin–orbit coupling", "program": "dft", "known_error": "We have no test on such magnets, and in our tests on four magnetic dioxides of actinides HSE06 missed the measured gap by 0.3 eV on average."}, "notes": ["Whether the gap is direct is judged in the zone of the magnetic cell, which is twice as large as the crystal's primitive cell and folds its bands.", "HSE06 can hold up moments and open a false gap in a compound that is really a metal, as many with one d electron or a mixed valence are.", "Spin–orbit coupling, which is left out, splits a partly filled f shell, and may change this gap markedly.", "The remaining notes are on the crystal's structure and ground state.", "A partly filled 5f shell has several states in r²SCAN, and a calculation can end in one that is up to 0.1 eV per atom above the lowest, with another gap and another ranking of the magnetic orders.", "The ground state's moments on uranium are the spins alone, without the orbital moments that spin–orbit coupling brings. The real moments on uranium, and their order, may be quite different, or they may vanish.", "r²SCAN puts the filled 5f levels of uranium too high and the empty ones too low, so the real gap may be much wider than r²SCAN's, as it was by 1.5 to 2 eV in our tests of three dioxides.", "r²SCAN+U+rVV10 can choose the wrong magnetic order, or give one to a crystal that really has none."], "values": {"band_gap_eV": 1.22, "gap_type": "indirect, but nearly direct", "least_direct_gap_eV": 1.25, "band_gap_with_spin_orbit_eV": null, "sizes_of_the_largest_moments_within_atomic_spheres_μB": {"U": 2.09, "Ti": 1.46}}, "structure": {"cell": {"a": 6.732, "b": 11.715, "c": 6.725, "beta": 109.16}, "sites": [["U", "2a", 0, 0, 0], ["Ti", "2d", 0, 0.5, 0.5], ["Br", "4i", 0.2547, 0, 0.7426], ["Br", "8j", 0.2363, 0.3366, 0.7388]], "relaxed_in": "r²SCAN+U+rVV10 (U = 1.4 eV on Ti)", "starting_structure": "a calculated one from the Alexandria database"}, "ground_state": {"method": "r²SCAN+U+rVV10", "program": "dft", "energy_above_hull_meV_per_atom": 72, "band_gap_eV": 0.48, "band_gap_with_spin_orbit_eV": 0.53, "magnetic_order": "antiferromagnetic"}, "notes_on_the_results": {"notes": ["HSE06 with spin–orbit coupling isn't set up here for magnets. The change that the coupling makes in r²SCAN+U+rVV10 would leave a gap of 1.27 eV, but what it does to this partly filled shell there needn't hold in HSE06."]}, "run_times": {"this_property": ["HSE06 single point with band energies, with its SCF unconverged, 2 runs (16 atoms, 18 k-points, bands at 7 k-points, spin-polarised): 83 s to 2.0 min each on 32 vCPUs (Intel Xeon).", "PBEsol+U single point, 2 runs (16 atoms, 8 k-points, spin-polarised): 14 s to 2.0 min each on 4 vCPUs (AMD EPYC).", "PBEsol+U search for the lowest filling of the orbitals (16 atoms, 8 k-points, spin-polarised, light settings): 5.3 min on 4 vCPUs (Intel Xeon).", "HSE06 single point with band energies (16 atoms, 18 k-points, bands at 7 k-points, spin-polarised): 31 min on 32 vCPUs (Intel Xeon).", "Together these used 19 vCPU-hours."]}}